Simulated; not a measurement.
{"series": "surface segregation, as the top layers change (dopant: Al; crystal: Si; face: (001)-2×1; cover: none)", "what_changes": "the top layers", "about": "These values are gathered from the members' own records, and the series may have further members that aren't given here. A pair of members is compared in the methods that have both. The methods disagree on it if two put it in opposite orders, each by more than any stated margin, and it's otherwise too close to tell if one is within that margin. Signs are counted likewise. A percentage is null where the mean size is within the margin. Agreement between methods doesn't show that they're right.", "quantities": [{"quantity": "the segregation energy from a deep layer to the lowest site in the outermost layer of the atoms that it replaces, with any cover left in place, in eV", "methods_and_checks": ["Plane-wave PAW DFT on slabs in the DFT code, with no zero-point terms. The structures were relaxed with r²SCAN+rVV10, and any other method is a single point on those. This sort of step missed our check against measurements. Against 6 measured segregation enthalpies on Si(001) and Ge(001), r²SCAN+rVV10 was off by 0.29 eV on average (53% of their mean size), and too low in 4. On the same structures the error was 0.30 eV (53%) in HSE06-D3(BJ), 0.26 eV (47%) in rev-vdW-DF2, 0.28 eV (51%) in RPBE. Of 9 differences over 0.3 eV between those cases, r²SCAN+rVV10 had the right sign in 8, and was off by 0.39 eV (72%) on average. The references are all one laboratory's, from growth that may not have reached equilibrium, and no compound was checked. RPBE has no dispersion term, so can put a state that dispersion binds, as it does a large adsorbed molecule, far too high. The methods' agreement is therefore also counted without it. "], "members": [{"member": "the crystal's own", "note": "Its own record lists a doubt. The program warned of one of its states in HSE06-D3(BJ).", "r²SCAN+rVV10": -1.32, "HSE06-D3(BJ)": -1.46, "rev-vdW-DF2": -1.07, "RPBE": -1.07}, {"member": "with its top layer of As, where the dopant replaces only Si, whose outermost layer is the buried second one", "note": "Its own record lists a doubt. The program warned of one of its states in HSE06-D3(BJ).", "r²SCAN+rVV10": -0.73, "HSE06-D3(BJ)": -0.86, "rev-vdW-DF2": -0.58, "RPBE": -0.56}, {"member": "with its top layer of Ge, where the dopant replaces only Si, whose outermost layer is the buried second one", "note": "Its own record lists a doubt. The program warned of one of its states in HSE06-D3(BJ).", "r²SCAN+rVV10": -0.64, "HSE06-D3(BJ)": -0.76, "rev-vdW-DF2": -0.44, "RPBE": -0.44}, {"member": "with its top layer of Sb, where the dopant replaces only Si, whose outermost layer is the buried second one", "note": "Its own record lists a doubt. The program warned of one of its states in HSE06-D3(BJ).", "r²SCAN+rVV10": -0.48, "HSE06-D3(BJ)": -0.55, "rev-vdW-DF2": -0.46, "RPBE": -0.54}, {"member": "with its top two layers of Ge, where the dopant replaces only Si, whose outermost layer is the buried third one", "note": "Its own record lists a doubt. The program warned of one of its states in HSE06-D3(BJ).", "r²SCAN+rVV10": -0.65, "HSE06-D3(BJ)": -0.7, "rev-vdW-DF2": -0.42, "RPBE": -0.42}], "agreement": {"margin": 0.03, "all methods but RPBE": {"on_each_member's_sign": {"agree": 5, "disagree": 0}, "on_each_pair's_order": {"agree": 7, "disagree": 1, "too_close_to_tell": 2}}, "all methods": {"on_each_member's_sign": {"agree": 5, "disagree": 0}, "on_each_pair's_order": {"agree": 6, "disagree": 2, "too_close_to_tell": 2}}, "HSE06-D3(BJ) against r²SCAN+rVV10": {"on_each_member's_sign": {"agree": 5, "disagree": 0}, "on_each_pair's_order": {"agree": 9, "disagree": 0, "too_close_to_tell": 1}, "mean_difference": -0.102, "mean_absolute_difference_as_percent_of_the_mean_size": 13.4, "mean_absolute_difference_in_changes_between_members_as_percent_of_their_mean_size": 13.6}, "rev-vdW-DF2 against r²SCAN+rVV10": {"on_each_member's_sign": {"agree": 5, "disagree": 0}, "on_each_pair's_order": {"agree": 7, "disagree": 1, "too_close_to_tell": 2}, "mean_difference": 0.17, "mean_absolute_difference_as_percent_of_the_mean_size": 22.3, "mean_absolute_difference_in_changes_between_members_as_percent_of_their_mean_size": 30.5}, "RPBE against r²SCAN+rVV10": {"on_each_member's_sign": {"agree": 5, "disagree": 0}, "on_each_pair's_order": {"agree": 6, "disagree": 2, "too_close_to_tell": 2}, "mean_difference": 0.158, "mean_absolute_difference_as_percent_of_the_mean_size": 23.8, "mean_absolute_difference_in_changes_between_members_as_percent_of_their_mean_size": 38.4}}}, {"quantity": "the segregation energy from a deep layer to the lowest site in the second outermost layer of the atoms that it replaces, with any cover left in place, in eV", "methods_and_checks": ["Plane-wave PAW DFT on slabs in the DFT code, with no zero-point terms. The structures were relaxed with r²SCAN+rVV10, and any other method is a single point on those. This sort of step missed our check against measurements. Against 6 measured segregation enthalpies on Si(001) and Ge(001), r²SCAN+rVV10 was off by 0.29 eV on average (53% of their mean size), and too low in 4. On the same structures the error was 0.30 eV (53%) in HSE06-D3(BJ), 0.26 eV (47%) in rev-vdW-DF2, 0.28 eV (51%) in RPBE. Of 9 differences over 0.3 eV between those cases, r²SCAN+rVV10 had the right sign in 8, and was off by 0.39 eV (72%) on average. The references are all one laboratory's, from growth that may not have reached equilibrium, and no compound was checked. RPBE has no dispersion term, so can put a state that dispersion binds, as it does a large adsorbed molecule, far too high. The methods' agreement is therefore also counted without it. "], "members": [{"member": "the crystal's own", "note": "Its own record lists a doubt. The program warned of one of its states in HSE06-D3(BJ).", "r²SCAN+rVV10": -0.78, "HSE06-D3(BJ)": -0.89, "rev-vdW-DF2": -0.59, "RPBE": -0.61}, {"member": "with its top layer of As, where the dopant replaces only Si, whose outermost layer is the buried second one", "note": "Its own record lists a doubt. The program warned of one of its states in HSE06-D3(BJ).", "r²SCAN+rVV10": -0.35, "HSE06-D3(BJ)": -0.35, "rev-vdW-DF2": -0.31, "RPBE": -0.31}, {"member": "with its top layer of Ge, where the dopant replaces only Si, whose outermost layer is the buried second one", "note": "Its own record lists a doubt. The program warned of one of its states in HSE06-D3(BJ).", "r²SCAN+rVV10": -0.64, "HSE06-D3(BJ)": -0.72, "rev-vdW-DF2": -0.44, "RPBE": -0.45}, {"member": "with its top layer of Sb, where the dopant replaces only Si, whose outermost layer is the buried second one", "note": "Its own record lists a doubt. The program warned of one of its states in HSE06-D3(BJ).", "r²SCAN+rVV10": -0.33, "HSE06-D3(BJ)": -0.33, "rev-vdW-DF2": -0.32, "RPBE": -0.36}, {"member": "with its top two layers of Ge, where the dopant replaces only Si, whose outermost layer is the buried third one", "note": "Its own record lists a doubt. The program warned of one of its states in HSE06-D3(BJ).", "r²SCAN+rVV10": -0.33, "HSE06-D3(BJ)": -0.36, "rev-vdW-DF2": -0.39, "RPBE": -0.46}], "agreement": {"margin": 0.03, "all methods but RPBE": {"on_each_member's_sign": {"agree": 5, "disagree": 0}, "on_each_pair's_order": {"agree": 7, "disagree": 0, "too_close_to_tell": 3}}, "all methods": {"on_each_member's_sign": {"agree": 5, "disagree": 0}, "on_each_pair's_order": {"agree": 6, "disagree": 0, "too_close_to_tell": 4}}, "HSE06-D3(BJ) against r²SCAN+rVV10": {"on_each_member's_sign": {"agree": 5, "disagree": 0}, "on_each_pair's_order": {"agree": 7, "disagree": 0, "too_close_to_tell": 3}, "mean_difference": -0.044, "mean_absolute_difference_as_percent_of_the_mean_size": 9.1, "mean_absolute_difference_in_changes_between_members_as_percent_of_their_mean_size": 24.8}, "rev-vdW-DF2 against r²SCAN+rVV10": {"on_each_member's_sign": {"agree": 5, "disagree": 0}, "on_each_pair's_order": {"agree": 7, "disagree": 0, "too_close_to_tell": 3}, "mean_difference": 0.076, "mean_absolute_difference_as_percent_of_the_mean_size": 20.6, "mean_absolute_difference_in_changes_between_members_as_percent_of_their_mean_size": 57.9}, "RPBE against r²SCAN+rVV10": {"on_each_member's_sign": {"agree": 5, "disagree": 0}, "on_each_pair's_order": {"agree": 6, "disagree": 0, "too_close_to_tell": 4}, "mean_difference": 0.048, "mean_absolute_difference_as_percent_of_the_mean_size": 23.0, "mean_absolute_difference_in_changes_between_members_as_percent_of_their_mean_size": 69.4}}}]}